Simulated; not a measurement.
{"material": "amorphous SiO₂/largely crystalline HfO₂ with an oxide layer of 50% Be and 50% Mg, at 10.9×10¹⁴ cations/cm²", "family": "thinner and thicker dipole layers between amorphous silica and largely crystalline hafnia", "design": {"dopant": "Be", "codopant": "Mg", "share": 50, "cations": 12}, "added_cations_1e14_per_cm2": {"Be": 5.44, "Mg": 5.44}, "method": "Learned potentials made this structure. NEP89 quenched the two films, and PET-MAD relaxed them, and then, with every mass set to 25 u, melted the middle of the stack at 5000 K, held it at 3200 K for 4.5 ps, cooled it to 1400 K in 9 ps and then to 100 K, and relaxed it. r²SCAN at 500 eV (PAW, Γ point, dipole correction) then relaxed it for up to 12 steps, towards 0.12 eV/Å. Atoms tagged 0 stayed where the potentials put them, and those tagged 2 moved as one body. The undoped stacks' and crystalline oxides' values were calculated beforehand in the DFT code, with the same PAW files. A threshold shift is the vacuum step of a blank, which is the same stack with a layer of HfO₂, less this stack's. The blank's layer has as many cations as this one. What HSE06 adds to the blank is taken from a blank with eight. No cell was tested for whether bonds still join the silica to the hafnia.", "check_against_measurements": "At this dose the method failed its check. With La, Al and Y, mean shifts from the blank were 0.37 V off, where predicting no shift gives 0.29, though the three came out in the measured order. From the stack with no layer, which wasn't the check's zero, they were 0.20 V off. The measured values were interpolated or scaled from other doses, and the other elements and quantities are unchecked at this one. No measured shift was compared for Be. Measured with Mg alone, in other stacks: −0.2 V (Ritzenthaler et al., ICICDT 2015) and −0.5 V (Sato et al., VLSI Symposium 2008), both at unknown doses.", "limits": "There is no silicon channel, gate metal or fixed charge, and the layer was put at the interface by hand. The potentials have no explicit long-range electrostatics. PET-MAD's energies favour large dipoles more than r²SCAN's do, so it probably exaggerates differences between layers. The slab's free faces can set its gap. The melt's height is fixed by an assumed volume for each oxide, which the added thickness mostly repeats.", "note": "This is one small glass. Its step scatters from glass to glass by 0.6 to 1.2 V, depending on the layer, so only the mean of many is a prediction. A state's shares are as the DFT code divides it among the atoms, and another division would give other shares.", "zero_of_the_shifts": "The blank only adds HfO₂ to HfO₂, which should shift nothing, yet its vacuum step lies 0.41 ± 0.05 V from that of the stack with no layer, for an unknown cause. So the zero of these shifts is unsure by about that much, and those from the blank were mostly more negative than the measured ones. This layer's mean shift is negative from the blank and positive from the stack with no layer, so the calculation doesn't show which way it moves a threshold.", "threshold_shift_of_all_cells_V": {"mean": -0.399, "standard_error": 0.084, "cells": 128, "mean_from_the_stack_with_no_layer": 0.011}, "r2SCAN": {"vacuum_step_hafnia_less_silica_eV": -0.783, "slab_gap_eV": 4.058, "highest_filled_state_shares": {"O": 0.95, "Si": 0.0, "Hf": 0.05, "Mg": 0.0, "Be": 0.0}, "lowest_empty_state_shares": {"O": 0.45, "Si": 0.05, "Hf": 0.43, "Mg": 0.06, "Be": 0.01}, "threshold_shift_V": -0.675, "largest_force_left_eV_per_angstrom": 0.095, "dopants": {"Be": {"effective_coordination_number": 3.11, "oxygen_bond_angstrom": 1.583, "share_of_its_oxygens_on_Si": 0.41, "share_of_its_oxygens_on_Hf": 0.71}, "Mg": {"effective_coordination_number": 3.97, "oxygen_bond_angstrom": 2.007, "share_of_its_oxygens_on_Si": 0.58, "share_of_its_oxygens_on_Hf": 0.54}}, "Si_O_Si_bridges": 39, "oxygens_on_one_Si": 18, "O_O_bonds": 0}, "structure_from_the_learned_potentials": {"cell_angstrom": [10.5, 10.5, 28.0], "elements": "O O O O O O O O O Si O O Si Si O Si Si Si O O O O O O O Si O O O O O Si O O O O O O O O O O Si Si Si O Si O O O Si O O O Si Si O O Si Si Si O Si O Si Si O O Si O Si Si O Hf O O O O O O O Hf Hf O O O Hf Hf O Hf O O O Hf Hf O Hf O O O Hf O O O O O O Hf O O O O Hf O O Hf O Hf Hf O O O O Hf O Hf O O O O O Hf O Hf Hf O Hf Hf O Hf O Hf O O Mg Be O O Be O Mg Mg Be O O Mg O O O Mg O O O O Be Be Mg Be", "tags": "100100010010101110101101110110001101111000110010000000101110111110110000222121121221112121122211111112121211212221111122122112111222221221222122111111111111111111111111", "positions_angstrom": [[3.522, 2.582, 9.382], [7.977, 2.748, 6.637], [0.426, 9.484, 7.219], [1.13, 5.453, 15.33], [2.584, 2.646, 5.509], [4.185, 0.449, 5.97], [9.515, 9.741, 5.032], [1.746, 5.569, 9.808], [2.039, 4.202, 7.536], [7.746, 1.691, 7.832], [0.268, 9.554, 12.107], [6.371, 1.012, 7.376], [2.573, 1.275, 9.208], [0.568, 9.525, 5.593], [5.393, 10.451, 13.159], [5.376, 5.257, 9.447], [2.274, 5.656, 14.135], [9.56, 9.828, 8.007], [6.383, 10.481, 9.988], [1.297, 8.131, 5.095], [8.526, 6.018, 9.922], [3.638, 0.092, 9.65], [8.597, 4.931, 5.395], [10.012, 9.341, 9.465], [7.572, 2.205, 9.375], [3.88, 3.101, 10.857], [0.085, 3.268, 6.007], [8.912, 6.632, 12.842], [5.807, 6.559, 10.225], [8.351, 9.051, 7.252], [9.152, 0.88, 7.837], [5.559, 10.349, 6.628], [4.334, 1.814, 11.806], [10.474, 4.066, 11.281], [2.138, 6.81, 7.271], [1.364, 1.21, 10.218], [8.948, 0.663, 10.914], [5.575, 2.614, 14.019], [2.532, 3.658, 11.519], [9.245, 4.48, 7.979], [2.243, 1.184, 7.662], [7.773, 6.522, 7.346], [1.426, 4.832, 11.253], [8.558, 5.462, 13.96], [9.147, 3.828, 6.471], [1.614, 5.299, 5.213], [5.604, 1.532, 12.839], [8.038, 7.598, 5.01], [1.598, 0.23, 5.26], [6.657, 4.666, 8.606], [1.607, 3.85, 6.017], [4.051, 5.562, 8.529], [10.165, 6.702, 6.375], [6.602, 9.758, 5.489], [7.396, 1.113, 10.552], [1.216, 6.734, 5.936], [2.406, 0.199, 13.36], [8.413, 8.622, 11.227], [5.011, 9.716, 9.448], [2.69, 1.112, 6.092], [7.879, 7.921, 12.542], [7.671, 4.43, 13.032], [9.62, 9.648, 10.971], [4.631, 8.776, 10.726], [0.757, 0.014, 13.374], [8.066, 5.465, 8.527], [5.051, 4.161, 10.654], [6.925, 1.78, 11.931], [8.619, 6.443, 5.974], [5.19, 9.317, 7.86], [2.451, 5.576, 8.284], [8.099, 9.102, 5.64], [5.502, 3.995, 21.173], [4.033, 7.495, 22.56], [2.737, 2.248, 22.935], [1.45, 0.353, 17.236], [5.179, 9.245, 22.986], [4.396, 7.225, 17.423], [4.55, 4.323, 18.185], [8.032, 3.996, 20.983], [3.966, 2.228, 16.037], [6.619, 5.745, 21.464], [1.368, 2.248, 21.46], [9.657, 2.827, 18.182], [9.374, 5.753, 18.377], [10.458, 1.404, 13.122], [1.369, 9.247, 21.458], [8.257, 3.929, 18.858], [10.43, 2.245, 22.987], [2.631, 0.462, 18.92], [1.567, 5.703, 12.627], [2.738, 9.25, 22.933], [2.736, 5.751, 22.934], [4.032, 0.495, 22.563], [5.733, 5.624, 17.373], [7.145, 3.951, 17.105], [5.474, 2.423, 17.749], [1.631, 7.756, 17.185], [3.784, 9.877, 16.274], [8.644, 9.903, 16.354], [2.848, 7.708, 18.849], [2.782, 7.497, 20.976], [4.09, 9.408, 18.873], [5.177, 5.744, 22.986], [6.842, 5.727, 19.21], [7.987, 5.748, 22.939], [4.133, 1.721, 18.865], [0.112, 9.26, 16.914], [0.252, 3.998, 21.174], [6.754, 9.022, 19.253], [0.253, 7.497, 21.173], [10.431, 9.247, 22.986], [9.283, 7.496, 22.566], [1.564, 2.263, 19.283], [1.444, 4.036, 17.357], [2.573, 0.818, 15.535], [6.987, 7.52, 17.276], [7.979, 8.098, 15.609], [4.031, 3.994, 22.564], [8.033, 0.497, 20.981], [5.908, 8.685, 15.299], [7.989, 2.249, 22.94], [8.034, 7.496, 20.981], [7.099, 3.627, 14.995], [1.798, 5.92, 19.11], [6.62, 2.247, 21.466], [9.68, 8.679, 18.542], [1.612, 9.213, 19.387], [6.791, 2.526, 19.274], [2.782, 0.497, 20.977], [5.504, 0.497, 21.174], [9.285, 0.495, 22.564], [0.254, 0.497, 21.17], [1.368, 5.748, 21.46], [0.573, 5.98, 17.272], [5.179, 2.246, 22.99], [6.62, 9.246, 21.463], [5.6, 9.287, 17.563], [5.506, 7.496, 21.172], [9.282, 3.996, 22.567], [7.988, 9.249, 22.938], [8.185, 7.529, 18.96], [2.78, 3.997, 20.979], [10.43, 5.747, 22.988], [8.707, 4.915, 11.363], [4.255, 3.508, 15.08], [9.817, 7.461, 16.12], [0.617, 9.992, 14.909], [7.751, 0.685, 16.282], [1.243, 2.377, 15.391], [0.102, 2.102, 11.303], [9.93, 2.388, 14.762], [6.143, 9.156, 13.796], [3.176, 6.94, 14.282], [6.374, 0.634, 17.068], [2.79, 3.967, 18.973], [6.258, 7.792, 12.561], [5.351, 4.56, 15.601], [2.964, 4.198, 14.535], [3.672, 10.27, 11.879], [8.056, 1.901, 15.363], [7.938, 8.992, 13.763], [7.547, 6.134, 15.019], [9.281, 4.304, 14.837], [0.646, 2.874, 18.157], [5.492, 7.593, 11.205], [3.918, 8.051, 15.56], [1.708, 3.831, 15.715]]}, "structure_after_r2SCAN": {"cell_angstrom": [10.5, 10.5, 28.0], "elements": "O O O O O O O O O Si O O Si Si O Si Si Si O O O O O O O Si O O O O O Si O O O O O O O O O O Si Si Si O Si O O O Si O O O Si Si O O Si Si Si O Si O Si Si O O Si O Si Si O Hf O O O O O O O Hf Hf O O O Hf Hf O Hf O O O Hf Hf O Hf O O O Hf O O O O O O Hf O O O O Hf O O Hf O Hf Hf O O O O Hf O Hf O O O O O Hf O Hf Hf O Hf Hf O Hf O Hf O O Mg Be O O Be O Mg Mg Be O O Mg O O O Mg O O O O Be Be Mg Be", "tags": "100100010010101110101101110110001101111000110010000000101110111110110000222121121221112121122211111112121211212221111122122112111222221221222122111111111111111111111111", "positions_angstrom": [[3.451, 2.698, 9.373], [7.977, 2.748, 6.637], [0.426, 9.484, 7.219], [0.953, 5.728, 15.232], [2.584, 2.646, 5.509], [4.185, 0.449, 5.97], [9.515, 9.741, 5.032], [1.717, 5.618, 9.775], [2.039, 4.202, 7.536], [7.746, 1.691, 7.832], [0.19, 9.593, 12.116], [6.371, 1.012, 7.376], [2.584, 1.339, 9.202], [0.568, 9.525, 5.593], [5.293, 10.531, 13.072], [5.386, 5.296, 9.436], [2.113, 5.897, 14.062], [9.56, 9.828, 8.007], [6.393, 10.474, 9.981], [1.297, 8.131, 5.095], [8.532, 6.048, 9.908], [3.703, 0.212, 9.62], [8.597, 4.931, 5.395], [10.018, 9.346, 9.464], [7.546, 2.228, 9.357], [3.836, 3.208, 10.845], [0.085, 3.268, 6.007], [8.867, 6.763, 12.844], [5.81, 6.625, 10.169], [8.351, 9.051, 7.252], [9.152, 0.88, 7.837], [5.559, 10.349, 6.628], [4.275, 1.905, 11.764], [10.447, 4.113, 11.241], [2.138, 6.81, 7.271], [1.403, 1.223, 10.246], [8.922, 0.689, 10.867], [5.518, 2.703, 13.946], [2.511, 3.783, 11.538], [9.245, 4.48, 7.979], [2.243, 1.184, 7.662], [7.773, 6.522, 7.346], [1.375, 4.914, 11.224], [8.48, 5.626, 13.979], [9.147, 3.828, 6.471], [1.614, 5.299, 5.213], [5.545, 1.611, 12.788], [8.038, 7.598, 5.01], [1.598, 0.23, 5.26], [6.657, 4.666, 8.606], [1.607, 3.85, 6.017], [4.051, 5.562, 8.529], [10.165, 6.702, 6.375], [6.602, 9.758, 5.489], [7.373, 1.136, 10.534], [1.216, 6.734, 5.936], [2.295, 0.338, 13.314], [8.346, 8.664, 11.172], [5.006, 9.747, 9.44], [2.69, 1.112, 6.092], [7.8, 8.012, 12.509], [7.605, 4.585, 13.022], [9.57, 9.671, 10.953], [4.559, 8.806, 10.687], [0.652, 0.109, 13.348], [8.066, 5.465, 8.527], [5.04, 4.232, 10.66], [6.891, 1.816, 11.901], [8.619, 6.443, 5.974], [5.19, 9.317, 7.86], [2.451, 5.576, 8.284], [8.099, 9.102, 5.64], [5.289, 4.249, 21.088], [3.819, 7.75, 22.475], [2.523, 2.503, 22.85], [1.303, 0.613, 17.15], [4.966, 9.499, 22.9], [4.216, 7.462, 17.336], [4.354, 4.57, 18.06], [7.818, 4.251, 20.898], [3.814, 2.472, 15.963], [6.405, 5.999, 21.378], [1.154, 2.503, 21.375], [9.466, 3.065, 18.124], [9.174, 5.985, 18.299], [10.344, 1.488, 13.067], [1.156, 9.501, 21.373], [8.065, 4.172, 18.782], [10.217, 2.499, 22.902], [2.449, 0.719, 18.853], [1.441, 5.863, 12.541], [2.524, 9.504, 22.848], [2.522, 6.006, 22.849], [3.819, 0.75, 22.478], [5.564, 5.855, 17.265], [6.955, 4.16, 17.031], [5.3, 2.644, 17.683], [1.463, 7.984, 17.107], [3.648, 10.115, 16.174], [8.494, 10.124, 16.292], [2.663, 7.956, 18.767], [2.569, 7.751, 20.89], [3.887, 9.653, 18.775], [4.964, 5.999, 22.9], [6.634, 5.963, 19.119], [7.773, 6.002, 22.854], [3.951, 1.966, 18.793], [-0.02, 9.492, 16.921], [0.039, 4.252, 21.088], [6.549, 9.253, 19.171], [0.04, 7.752, 21.087], [10.217, 9.501, 22.9], [9.07, 7.751, 22.48], [1.372, 2.519, 19.195], [1.239, 4.268, 17.253], [2.433, 1.042, 15.451], [6.808, 7.749, 17.198], [7.845, 8.324, 15.566], [3.818, 4.249, 22.478], [7.819, 0.751, 20.896], [5.763, 8.848, 15.204], [7.775, 2.503, 22.855], [7.82, 7.75, 20.896], [6.945, 3.794, 14.921], [1.599, 6.163, 19.021], [6.406, 2.502, 21.38], [9.471, 8.916, 18.498], [1.401, 9.463, 19.271], [6.597, 2.771, 19.205], [2.568, 0.752, 20.892], [5.291, 0.752, 21.088], [9.071, 0.75, 22.479], [0.04, 0.751, 21.084], [1.154, 6.003, 21.374], [0.378, 6.213, 17.191], [4.965, 2.5, 22.905], [6.407, 9.501, 21.378], [5.419, 9.51, 17.482], [5.293, 7.75, 21.087], [9.069, 4.25, 22.482], [7.774, 9.504, 22.853], [7.984, 7.756, 18.888], [2.566, 4.252, 20.894], [10.216, 6.002, 22.903], [8.699, 4.997, 11.39], [4.05, 3.78, 15.085], [9.664, 7.685, 16.087], [0.506, 10.138, 14.887], [7.591, 0.897, 16.238], [1.102, 2.604, 15.28], [0.101, 2.156, 11.26], [9.785, 2.52, 14.692], [6.037, 9.267, 13.715], [3.015, 7.186, 14.165], [6.199, 0.858, 16.993], [2.595, 4.231, 18.881], [6.187, 7.846, 12.511], [5.204, 4.775, 15.478], [2.792, 4.449, 14.5], [3.566, 10.37, 11.825], [7.926, 2.09, 15.316], [7.825, 9.14, 13.681], [7.445, 6.33, 14.986], [9.185, 4.468, 14.852], [0.454, 3.112, 18.07], [5.438, 7.637, 11.16], [3.759, 8.29, 15.457], [1.51, 4.068, 15.626]]}, "run_times": ["melt and quench of 2 cells with the learned potential PET-MAD, 64 runs (168 atoms): 2,767 to 6,503 s each on 4 vCPUs (AMD EPYC, Intel Xeon).", "r²SCAN relaxation, 128 runs (168 atoms): 121 to 727 s each on 16 vCPUs (AMD EPYC, Intel Xeon).", "HSE06 single point, 4 runs (168 atoms): 395 to 955 s each on 16 vCPUs (AMD EPYC, Intel Xeon)."]}